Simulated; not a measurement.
{"formula": "BAs", "space_group": "F-43m", "property": "a dopant's or impurity's charge states, levels and formation energy", "of": {"defect": "Zn on B's site"}, "series": ["Guests on B's site in BAs (F-43m)", "Zn on B's site in different crystals"], "results": {"r²SCAN": {"method": {"name": "r²SCAN supercell at one k-point, searched from several starting structures in PBEsol, corrected for its size, and set against HSE06's band edges, with the energies of the states that are stable or nearly so from a larger supercell of 128 atoms at four k-points", "program": "VASP 6.6.1 for the supercells and the alignment of the band edges, and our DFT code for the host's permittivities, gap in HSE06 and competing phases, with our own scripts for the search, the relaxations and the size correction", "known_error": "As it's run here, 23 levels of single acceptors were 0.20 eV from measured ones on average, or 48% of their mean depth, and mostly too deep. It gave no value for 1 more, which may be the harder ones. The tests of the method as it's run here weren't blind: the calculation, and our rules for which values count, were refined after results on those cases had been seen, though nothing was fitted to them. With earlier builds and no larger supercell, a blind test missed our pass mark on 15 acceptors, whose depths were 0.20 eV from measured ones on average (75% of the mean depth), and mostly too large. Formation energies were checked only for 8 interstitial 3d metals in Si, and were 0.43 eV (16%) from measured ones on average, and mostly too low.", "formation_energies": "They are VASP's, all lowered by 0.04 eV, which is our DFT code's difference from it on single points at a charge of −1, each with its own elements. That is because VASP's PAW files here are lighter."}, "values": {"host_band_gap_in_HSE06_eV": 1.83, "stable_charges": [0, -1], "transition_levels": [{"charges": "0/-1", "above_valence_band_eV": 0.26, "below_conduction_band_eV": 1.57}], "formation_energy_with_fermi_level_at_valence_band_top_eV": {"0": 2.47, "-1": 2.72}, "formation_energy_with_fermi_level_in_mid_gap_eV": 1.81, "growth_for_these_energies": {"favours_the_defect": "most", "chemical_potentials_from_elements_at_0_K_eV": {"Zn": -0.67, "B": -0.24}, "in_equilibrium_with": ["the phases into which the crystal would decompose, in its place", "elemental As", "solid B₆As from the Materials Project", "solid ZnAs₂ from the Materials Project"]}, "unpaired_electrons": {"0": 1, "-1": 0}}, "bader_charges": {"method": "Bader's partition of r²SCAN's density in our DFT code, on VASP's structures and spins, in units of e. They are usually much smaller than formal charges.", "by_the_cell's_charge": {"0": {"guest": 0.41, "atom_that_it_replaces": 0.21, "nearest_neighbours": [{"element": "As", "count": 4, "mean_charge": -0.32, "in_the_perfect_crystal": -0.21}]}, "−1": {"guest": 0.4, "atom_that_it_replaces": 0.21, "nearest_neighbours": [{"element": "As", "count": 4, "mean_charge": -0.34, "in_the_perfect_crystal": -0.21}]}}}, "second_code": {"method": "Our DFT code repeated the stable states in r²SCAN as single points on VASP's structures and spins, with its own PAW files and its own energies of the elements. It then searched each for a lower electronic state, with the spin free and the atoms held. The structures, the band edges, any change in a larger supercell and any hydrogen-like estimate are taken from the first calculation, so those aren't checked.", "levels_above_valence_band": {"(0/−1)": {"VASP_eV": 0.26, "dft_eV": 0.26, "difference_as_percent_of_the_gap": 0.0}}, "formation_energy_from_the_elements_in_mid_gap": {"VASP_eV": 1.43, "dft_eV": 1.39, "difference_as_percent": -3.0}, "search_by_charge": {"0": "It found no state more than 0.05 eV lower.", "−1": "It found no state more than 0.05 eV lower."}}}, "HSE06": {"method": {"name": "HSE06 supercell at one k-point, with the atoms relaxed from where r²SCAN left them after a search in PBEsol, and corrected for its size, with r²SCAN's changes of energy in a larger supercell of 128 atoms at four k-points", "program": "Our DFT code, after the semilocal runs in VASP 6.6.1, with our own scripts for the search, the relaxations and the size correction", "known_error": "As it's run here, 22 levels of single acceptors were 0.12 eV from measured ones on average, or 29% of their mean depth. It gave no value for 2 more, which may be the harder ones. The tests of the method as it's run here weren't blind: the calculation, and our rules for which values count, were refined after results on those cases had been seen, though nothing was fitted to them."}, "values": {"host_band_gap_eV": 1.83, "stable_charges": [0, -1], "further_charges_may_be_stable": true, "transition_levels": [{"charges": "0/-1", "above_valence_band_eV": 0.39, "below_conduction_band_eV": 1.44, "doubt": "Its hole may be widely spread, which in so small a cell makes it too deep"}]}}, "DD-RSH-CAM": {"method": {"name": "DD-RSH-CAM supercell at one k-point, with the atoms relaxed from where r²SCAN left them after a search in PBEsol, and corrected for its size, with r²SCAN's changes of energy in a larger supercell of 128 atoms at four k-points", "program": "Our DFT code, after the semilocal runs in VASP 6.6.1, with our own scripts for the search, the relaxations and the size correction", "known_error": "As it's run here, 20 levels of single acceptors were 0.53 eV from measured ones on average, or 122% of their mean depth, and mostly too deep. We count that as a miss. It gave no value for 4 more, which may be the harder ones. The tests of the method as it's run here weren't blind: the calculation, and our rules for which values count, were refined after results on those cases had been seen, though nothing was fitted to them."}, "values": {"stable_charges": null, "transition_levels": null}}}, "agreement": "The functionals r²SCAN and HSE06 agree that this defect can turn negative (an acceptor level), and that it is stable at a charge of 0 and −1. A level counts here however deep it is, and needn't dope the crystal. Further charges may be stable in HSE06. The defect has no settled list of charges in DD-RSH-CAM. The one level that can be compared is (0/−1): r²SCAN and HSE06 put it 14% and 21% of the way up their gaps, and differ by 7% of the gap. Levels that aren't settled in DD-RSH-CAM are left out of this comparison, and may differ more. These results aren't independent: the hybrids start from r²SCAN's structures and spins, or from each other's, and try no other charge, and r²SCAN takes HSE06's band edges.", "formation_energy_from_the_elements_in_mid_gap": {"about": "The guest comes from its element at 0 K, and any atom that it replaces returns to its own, so no compound limits their chemical potentials. The Fermi level is in the middle of HSE06's gap, and each method has its own lowest charge there. The elements have r²SCAN's structures and magnetic orders in each method, but for weak moments and moves worth under 0.05 eV, and any change that r²SCAN found in a larger supercell is added in each. Unless it's noted otherwise, the r²SCAN and rev-vdW-DF2 values are VASP's, shifted by our DFT code's difference from it on single points in r²SCAN. The HSE06 value comes from the same code and supercells as its levels, with no dispersion forces. The rev-vdW-DF2 value comes from single points in VASP on r²SCAN's structures and spins, at each charge within 0.5 eV of the lowest in r²SCAN. HSE06's and rev-vdW-DF2's formation energies haven't been checked against measurements.", "r²SCAN": {"program": "VASP, shifted towards our DFT code", "charge": -1, "energy_eV": 1.39}, "HSE06": {"program": "our DFT code", "charge": -1, "energy_eV": 1.51, "by_charge_with_fermi_level_at_valence_band_top_eV": {"0": 2.04, "−1": 2.42}}, "rev-vdW-DF2": {"program": "VASP, shifted towards our DFT code", "charge": -1, "energy_eV": 1.49}, "agreement": {"on_the_sign": "they agree", "spread_eV": 0.12, "spread_as_percent_of_the_mean_size": 8}}, "explaining_quantities": {"about": "These are for the first supercell, and the charges that came out stable, except those whose energy is only an estimate. Each functional relaxes from the last one's structure, and stops once it's predicted to gain under 8 meV more (16 in r²SCAN, after its first step), so distances may be a few hundredths of an Å off its own minimum, or still the last one's. One k-point can split bonds that should be equal, by as much as 6% for a soft centre in a narrow gap, and so a splitting of that size doesn't show a real distortion. A guest's move off its site may be false too. Orbitals are Kohn–Sham ones at the supercell's one k-point, which misses the band edges, and count from that functional's own valence-band top with no correction for the cell's charge, so they aren't transition levels. The nearest atoms needn't all be bonded.", "host_band_edges_on_r²SCAN's_structure_with_the_mean_potentials_aligned": {"r²SCAN": {"valence_band_top_eV": 0.0, "conduction_band_bottom_eV": 1.37}, "HSE06": {"valence_band_top_eV": -0.3, "conduction_band_bottom_eV": 1.52}}, "host_static_permittivity_in_r²SCAN_principal_values": [9.4, 9.4, 9.4], "r²SCAN": {"moments_and_shares": "within VASP's atomic spheres", "nearest_atoms_of_the_replaced_atom_Å": {"As": [2.07, 2.07, 2.08, 2.08]}, "by_charge": {"0": {"no_atom_moved_in_this_functional": true, "nearest_atoms_Å": {"As": [2.24, 2.24, 2.27, 2.27]}, "guest_off_its_site_Å": 0.03, "largest_move_of_a_host_atom_Å": 0.19, "the_cell's_moment_μB": 1, "moment_on_the_guest_μB": 0.07, "highest_filled_orbital": {"eV": 0.05, "percent_on_the_guest": 8}, "lowest_empty_orbital": {"eV": 0.26, "percent_on_the_guest": 9}}, "-1": {"no_atom_moved_in_this_functional": true, "nearest_atoms_Å": {"As": [2.24, 2.24, 2.24, 2.24]}, "guest_off_its_site_Å": 0.01, "largest_move_of_a_host_atom_Å": 0.17, "the_cell's_moment_μB": 0, "highest_filled_orbital": {"eV": 0.13, "percent_on_the_guest": 10}, "lowest_empty_orbital": {"eV": 1.99, "percent_on_the_guest": 1}}}}, "HSE06": {"moments_and_shares": "Hirshfeld's and Voronoi's, in our DFT code", "nearest_atoms_of_the_replaced_atom_Å": {"As": [2.07, 2.07, 2.08, 2.08]}, "by_charge": {"+1": {"is_settled": false, "nearest_atoms_Å": {"As": [2.24, 2.25, 2.33, 2.33]}, "guest_off_its_site_Å": 0.05, "largest_move_of_a_host_atom_Å": 0.24, "the_cell's_moment_μB": 0, "highest_filled_orbital": {"eV": -0.51, "percent_on_the_guest": 14}, "lowest_empty_orbital": {"eV": 0.54, "percent_on_the_guest": 8}}, "0": {"nearest_atoms_Å": {"As": [2.25, 2.25, 2.3, 2.3]}, "guest_off_its_site_Å": 0.03, "largest_move_of_a_host_atom_Å": 0.21, "the_cell's_moment_μB": 1, "moment_on_the_guest_μB": 0.1, "highest_filled_orbital": {"eV": 0.0, "percent_on_the_guest": 7}, "lowest_empty_orbital": {"eV": 0.62, "percent_on_the_guest": 10}}, "-1": {"nearest_atoms_Å": {"As": [2.25, 2.25, 2.25, 2.25]}, "guest_off_its_site_Å": 0.01, "largest_move_of_a_host_atom_Å": 0.19, "the_cell's_moment_μB": 0, "highest_filled_orbital": {"eV": 0.07, "percent_on_the_guest": 9}, "lowest_empty_orbital": {"eV": 2.47, "percent_on_the_guest": 1}}}}, "DD-RSH-CAM": {"moments_and_shares": "Hirshfeld's and Voronoi's, in our DFT code", "nearest_atoms_of_the_replaced_atom_Å": {"As": [2.07, 2.07, 2.08, 2.08]}, "by_charge": {"+1": {"is_settled": false, "nearest_atoms_Å": {"As": [2.24, 2.24, 2.33, 2.33]}, "guest_off_its_site_Å": 0.04, "largest_move_of_a_host_atom_Å": 0.24, "the_cell's_moment_μB": 0, "highest_filled_orbital": {"eV": -0.49, "percent_on_the_guest": 13}, "lowest_empty_orbital": {"eV": 0.67, "percent_on_the_guest": 7}}, "0": {"is_settled": false, "nearest_atoms_Å": {"As": [2.25, 2.25, 2.3, 2.3]}, "guest_off_its_site_Å": 0.03, "largest_move_of_a_host_atom_Å": 0.21, "the_cell's_moment_μB": 1, "moment_on_the_guest_μB": 0.09, "highest_filled_orbital": {"eV": 0.01, "percent_on_the_guest": 6}, "lowest_empty_orbital": {"eV": 0.73, "percent_on_the_guest": 9}}, "-1": {"is_settled": false, "nearest_atoms_Å": {"As": [2.25, 2.25, 2.25, 2.25]}, "guest_off_its_site_Å": 0.02, "largest_move_of_a_host_atom_Å": 0.19, "the_cell's_moment_μB": 0, "highest_filled_orbital": {"eV": 0.08, "percent_on_the_guest": 8}, "lowest_empty_orbital": {"eV": 2.42, "percent_on_the_guest": 1}}}}}, "structure": {"host": {"relaxed_in": "r²SCAN", "relaxed_by": "our DFT code", "cell": {"a": 4.784}, "sites": [["B", "4a", 0, 0, 0], ["As", "4c", 0.25, 0.25, 0.25]], "starting_structure": "a measured one from the Crystallography Open Database"}, "defect_in_r²SCAN": {"supercell_vectors_Å": [[-7.177, 0.0, 7.177], [0.0, 7.177, 7.177], [-7.177, 7.177, 0.0]], "the_16_nearest_atoms_from_the_guest_by_charge_Å": {"0": [["As", -1.3, 1.31, -1.27], ["As", 1.3, -1.31, -1.26], ["As", 1.29, 1.29, 1.35], ["As", -1.29, -1.29, 1.35], ["B", 0.02, -2.41, -2.39], ["B", -2.41, 0.01, -2.39], ["B", -0.02, 2.41, -2.39], ["B", 2.41, -0.02, -2.39], ["B", -2.4, -2.41, 0.02], ["B", 2.4, 2.41, 0.02], ["B", -2.41, 2.41, 0.01], ["B", 2.41, -2.41, 0.01], ["B", 0.0, 2.41, 2.44], ["B", 2.41, 0.0, 2.44], ["B", -2.41, 0.0, 2.44], ["B", 0.0, -2.42, 2.44]], "-1": [["As", 1.29, 1.29, 1.3], ["As", -1.29, 1.29, -1.29], ["As", -1.29, -1.29, 1.3], ["As", 1.29, -1.3, -1.28], ["B", -0.02, 2.41, -2.4], ["B", 0.02, -2.41, -2.4], ["B", -2.41, 0.02, -2.4], ["B", -2.41, 2.41, 0.0], ["B", 2.42, -0.02, -2.4], ["B", 2.41, -2.41, 0.0], ["B", -2.42, -2.42, 0.03], ["B", 2.42, 2.42, 0.03], ["B", 0.01, 2.41, 2.43], ["B", -2.41, -0.02, 2.43], ["B", -0.01, -2.41, 2.43], ["B", 2.41, 0.01, 2.43]]}}}, "notes": {"on all the methods": ["Charges from +1 to −1 were calculated, in a supercell of 54 atoms whose images lie 10.1 Å apart. There, at one mean-value k-point, away from Γ, VASP relaxed 21 defect structures with PBEsol, and then, with r²SCAN, the best at each charge that the defect held. A relaxation stops, often at its first step in the second functional, once it is predicted to gain under 4 meV more in the first or 8 meV in the second (16 after its first step), and that gain is counted. One that runs out of steps may have up to 50 meV left. The size correction (after Kumagai and Oba) uses a static permittivity of 9.4. Of the structures in PBEsol, 12 began from random distortions, at charges of +1, 0 and −1. Where PBEsol left other forms near the best there, the lowest few were relaxed in r²SCAN too. That stage found no clearly lower state that is counted.", "Every value leaves out spin–orbit coupling, which in r²SCAN narrows the host's gap by 0.07 eV (5%).", "The host was relaxed with its symmetry kept. On a coarser k-mesh that both codes took, VASP's gap with the supercell's PAW files differs from our DFT code's in HSE06 by +0.004 eV (+0.2%), and in DD-RSH-CAM by +0.047 eV (+2.6%). The conduction-band bottom is set by our DFT code's gap, so depths below it from VASP's cells would change by as much against VASP's own.", "DD-RSH-CAM's share of exact exchange comes from the electronic permittivity in r²SCAN, and wasn't made self-consistent. Fitted to the screening in the random-phase approximation on r²SCAN's bands, its inverse range is 1.37 Å⁻¹.", "The search can still miss a lower structure. In 91 settled defects of a random sample, twelve further random starting structures at each charge that they held lowered the least energy at some Fermi level by over 0.1 eV in 11, in r²SCAN's first supercell. The median of those falls was 0.4 eV (17% of the gap), and the largest 1.9 eV. Counting unstable charges too, 27 of 424 states fell by over 0.1 eV. This record's values include no such further random structures.", "To scale any error here, 0.1 eV is 5.5% of this crystal's gap in HSE06. The tests and other runs of ours that the methods' notes cite mostly used earlier builds of the programs."], "on r²SCAN": ["Aligned by the mean electrostatic potential, HSE06's valence-band top lies 0.30 eV below r²SCAN's, and its conduction-band bottom 0.15 eV above r²SCAN's, whose gap is 1.37 eV with the supercell's settings. Unless it is said below, a deep level stays put while those edges move, so its depth changes by that edge's shift.", "With r²SCAN, VASP also relaxed the states that are stable or nearly so in a larger supercell, of 128 atoms whose images lie 13.5 Å apart, and corrected them likewise. That changed their energies by −0.13 eV at +1, −0.13 eV at 0 and −0.23 eV at −1. In that cell they and the perfect crystal were last relaxed with four k-points in place of one, which by itself changed their energies by up to 0.01 eV, except that a state with a trapped or a widely spread carrier kept one, and takes that change from a state without it. The results include those changes, while the structures and the relaxation that follows a capture are the first cell's. Any other charge takes the change of the nearest one that was repeated. Counting from the valence-band top, the first cell alone gave (0/−1) at 0.35 eV. A still larger cell might move the formation energy by up to as much again, either way.", "At a charge of 0 the hole has a wide orbital made of the band's own states, so that hole's energy is counted from the valence-band top, and moves with it from r²SCAN to HSE06.", "At a charge of −1, it has 4 As at 2.24 Å, where B had 4 As at 2.07 Å. At a charge of 0, with one unpaired electron and 50% of the atoms' spin on three As, one Zn and two B, it has 4 As at 2.24 to 2.27 Å, where B had 4 As at 2.07 Å.", "These energies put the crystal 23 meV per atom above its competing phases of other formulas, which is within the functional's error, so it is taken as level with them, which narrows the chemical potentials' range or fixes them.", "The following capture's numbers are only for information, and aren't settled, since a carrier has a wide orbital, which so small a cell confines. At a charge of 0 the defect can capture an electron from the conduction-band bottom, which frees 1.57 eV. The atoms then move, by 0.6 amu^½ Å in mass-weighted distance, and give 0.10 eV to phonons, so the emission peaks at 1.47 eV. By the forces that set off that motion, the phonons' mean energy is 70 meV, and so the Huang–Rhys factor is 1.5. That makes the band 0.20 eV wide at half its height in the cold, and 0.21 eV at 300 K. The two states' parabolas cross 5.3 eV up, which is the classical barrier to capture without light. Any error in HSE06's gap passes into these energies.", "With the Fermi level at the valence-band top, the formation energy is 2.50 eV at a charge of +1. By these runs that charge is never stable, and in a larger cell the defect may not keep it.", "The chemical potentials rest on energies at 0 K in r²SCAN, by our DFT code, of the elements, the host and any competing phases, each relaxed within its symmetry and searched for lower magnetic states in small cells. Those phases were picked from lists of known and predicted crystals by earlier calculations and learned potentials' estimates, so one may have been missed. Unmeasured cells that seem to be only the host with a little of the guest weren't counted.", "Only the nearest neighbours are listed, so longer bonds may be left out."], "on HSE06": ["Our DFT code then relaxed the perfect cell and three of the defect's structures in HSE06, on the same lattice. The perfect cell's atoms hardly moved. The valence-band top is the perfect cell's highest level, moved by HSE06's step from its k-point to the true top, and the gap of 1.8 eV is HSE06's by our DFT code.", "A carrier is widely spread in the hybrid. In so small a cell such a hole's exchange with itself and the size correction tend to make its level too deep, and it may really be shallow. The levels beside a charge of +1 aren't settled.", "A charge of +1 isn't counted, since its last carriers are probably the band's own, which only so small a cell holds near the defect.", "At each structure's end our DFT code searched for a lower electronic state, with the net spin free. The atoms were held in that search, so it can miss a state that is lower only once they have moved. For the states that count it found none more than 0.03 eV lower.", "With r²SCAN, VASP also relaxed the states that are stable or nearly so in a larger supercell, of 128 atoms whose images lie 13.5 Å apart, and corrected them likewise. That changed their energies by −0.13 eV at +1, −0.13 eV at 0 and −0.23 eV at −1. In that cell they and the perfect crystal were last relaxed with four k-points in place of one, which by itself changed their energies by up to 0.01 eV, except that a state with a trapped or a widely spread carrier kept one, and takes that change from a state without it. HSE06 wasn't run in that cell, and its energies at those charges are given the same changes. Any other charge takes the change of the nearest one that was repeated.", "As the Fermi level rises through the gap, the defect's charge seems to go from +1 to 0, then −1. (+1/0) isn't settled, and came out 0.08 eV above the valence-band top and 1.75 eV below the conduction-band bottom. (0/−1) lies 0.39 eV above the valence-band top and 1.44 eV below the conduction-band bottom.", "Counting from the valence-band top, the study from r²SCAN's energies, in the same gap, has (0/−1) at 0.26 eV.", "At a charge of −1, it has 4 As at 2.25 Å, where B had 4 As at 2.07 Å. At a charge of 0, with one unpaired electron and 44% of the atoms' spin on three As and one Zn, it has 4 As at 2.25 to 2.30 Å, where B had 4 As at 2.07 Å. At a charge of +1, it has 4 As at 2.24 to 2.33 Å, where B had 4 As at 2.07 Å.", "The defect's own relaxation in HSE06 gained 0.01 eV at +1, 0.01 eV at 0 and 0.00 eV at −1. At a charge of +1 and 0 a carrier has a wide orbital, which in so small a cell gains up to 0.18 eV too much by exchange with itself, so it may be bound that much less.", "The following capture's numbers are only for information, and aren't settled, since a carrier has a wide orbital, which so small a cell confines. At a charge of 0 the defect can capture an electron from the conduction-band bottom, which frees 1.44 eV. The atoms then move, by 0.7 amu^½ Å in mass-weighted distance, and give 0.16 eV to phonons, so the emission peaks at 1.28 eV. By the forces that set off that motion, the phonons' mean energy is 65 meV, and so the Huang–Rhys factor is 2.5. That makes the band 0.24 eV wide at half its height in the cold, and 0.26 eV at 300 K. The two states' parabolas cross 2.6 eV up, which is the classical barrier to capture without light. Any error in HSE06's gap passes into these energies.", "This Zn has no valence electron left to give once the defect's charge is −1, so at +1 the further holes are on the host's atoms.", "Only the nearest neighbours are listed, so longer bonds may be left out."], "on DD-RSH-CAM": ["Our DFT code then relaxed the perfect cell and three of the defect's structures in DD-RSH-CAM, on the same lattice. The perfect cell's atoms hardly moved. The valence-band top is the perfect cell's highest level, moved by DD-RSH-CAM's step from its k-point to the true top, and the gap of 1.8 eV is DD-RSH-CAM's by our DFT code. DD-RSH-CAM's share of exact exchange falls from 100% at short range to 11% at long range, which is the inverse of the crystal's electronic permittivity, and is half way between at 0.3 Å.", "At each structure's end our DFT code searched for a lower electronic state, with the net spin free. The atoms were held in that search, so it can miss a state that is lower only once they have moved. For the states that count it found none more than 0.03 eV lower.", "With r²SCAN, VASP also relaxed the states that are stable or nearly so in a larger supercell, of 128 atoms whose images lie 13.5 Å apart, and corrected them likewise. That changed their energies by −0.13 eV at +1, −0.13 eV at 0 and −0.23 eV at −1. In that cell they and the perfect crystal were last relaxed with four k-points in place of one, which by itself changed their energies by up to 0.01 eV, except that a state with a trapped or a widely spread carrier kept one, and takes that change from a state without it. DD-RSH-CAM wasn't run in that cell, and its energies at those charges are given the same changes. Any other charge takes the change of the nearest one that was repeated.", "Its levels in DD-RSH-CAM aren't settled, since at a charge of +1 a carrier has a wide orbital, which in so small a cell gains up to 0.2 eV too much by exchange with itself.", "Counting from the valence-band top, the study from r²SCAN's energies, in HSE06's gap of 1.8 eV, has (0/−1) at 0.26 eV. That puts (0/−1) 1.57 eV below HSE06's conduction-band bottom.", "These further numbers aren't settled. By DD-RSH-CAM's own states, at +1, 0 and −1, (+1/0) lies 0.17 eV above the valence-band top, and (0/−1) lies 0.47 eV above the valence-band top. The energy of so spread a hole depends on the cell. At its one k-point, the perfect crystal's highest filled level lies 0.37 eV below the valence-band top, and the hole gains up to 0.22 eV by exchange with itself."]}, "run_times": ["HSE06 single point, with a search for lower states, in our DFT code, 2 runs (54 atoms): 56 to 76 s each on 8 vCPUs (AMD EPYC).", "HSE06 relaxation, with a search for lower states, in our DFT code, 4 runs (54 atoms): 43 to 437 s each on 8 vCPUs (AMD EPYC, Intel Xeon).", "HSE06 band edges of the host in our DFT code (2 atoms): 4 s on 16 vCPUs (AMD EPYC).", "DD-RSH-CAM single point, with a search for lower states, in our DFT code (54 atoms): 85 s on 8 vCPUs (AMD EPYC).", "DD-RSH-CAM relaxation, with a search for lower states, in our DFT code, 4 runs (54 atoms): 68 to 615 s each on 8 vCPUs (AMD EPYC, Intel Xeon).", "DD-RSH-CAM band edges of the host in our DFT code (2 atoms): 4 s on 16 vCPUs (AMD EPYC).", "HSE06 single point of a reference in our DFT code, 2 runs (2 to 12 atoms): 15 to 18 s each on 8 vCPUs (AMD EPYC).", "r²SCAN single point, with a search for lower states, in our DFT code, 3 runs (54 atoms): 49 to 107 s each on 8 vCPUs (Intel Xeon).", "r²SCAN single point of a reference in our DFT code, 2 runs (2 to 12 atoms): 3 to 4 s each on 8 vCPUs (AMD EPYC)."]}